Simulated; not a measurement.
{"formula": "KN3", "space_group": "I4/mcm", "property": "the electronic and static permittivities, Born charges and optical vibrations at Γ", "method": {"name": "the dielectric response, starting from the crystal as relaxed in RPBE", "program": "our DFT code", "run_in": "RPBE", "as_run": ["Our DFT code calculated the response to a field and the vibrations at Γ by perturbation theory in RPBE, for the relaxed crystal."], "by_quantity": ["birefringence: RPBE, of the electrons alone, at long wavelengths; in size", "refractive index: RPBE, of the electrons alone, at long wavelengths"], "in_general": "Perturbation theory gives the electronic permittivity and, except in most magnets, the Born charges. Where it can't take the ground state's functional, another stands in. Harmonic vibrations give the ions' part. Against measurements, r²SCAN's electronic permittivity was typically 5% off (HSE06's 2%), at worst 31% high or 66% low, and the top frequency 3%. Across 120 crystals, r²SCAN's static permittivity was typically 4% off below 20, and 21% above. Our DFT code gives the electrons' response and force constants. A repeat uses VASP. Our own scripts take slopes where runs give only forces or Berry phases, impose symmetry and sum rules, find the modes, and apply Gonze and Lee's formulas."}, "notes": ["Our DFT code calculated the response to a field and the vibrations at Γ by perturbation theory in RPBE, for the relaxed crystal."], "structure": {"cell": {"a": 6.416, "c": 7.568}, "sites": [["K", "4a", 0, 0, 0.25], ["N", "4d", 0, 0.5, 0], ["N", "8h", 0.1312, 0.6312, 0]], "relaxed_in": "RPBE", "starting_structure": "a measured one from the Crystallography Open Database"}, "values": {"electronic_permittivity": 2.3, "static_permittivity": 8.1, "refractive_index": 1.517, "birefringence": 0.206, "lowest_optical_vibration_at_Γ_in_cm⁻¹": 78, "highest_vibration_at_Γ_without_the_longitudinal_shift_in_cm⁻¹": 2034, "highest_vibration_at_Γ_with_the_longitudinal_shift_in_cm⁻¹": 2084}, "notes_on_the_results": {"notes": ["Electronic permittivity ε∞, with the ions held: 2.50 in the plane of a and b and 1.90 along c, with a mean of 2.30. Well below the gap and above the vibrations, the mean gives a refractive index of 1.517, and the birefringence is 0.206, with the lower index for a field along c.", "Born charges in e, as means over directions: K +1.22, N1 +1.07 (principal values −0.15, −0.12 and +3.49), N2 −1.15 (principal values −2.36, −0.57 and −0.51).", "Static permittivity, with the ions free and the cell held: 8.28 in the plane of a and b and 7.60 along c, with a mean of 8.05. Of the 5.75 that the ions add to the mean, 3.75 comes from the vibration at 95 cm⁻¹ (kinetic energy 52% K and 48% N) and 1.90 from that at 86 cm⁻¹ (52% K and 48% N). The polar vibrations' mean frequency, weighted by what each adds and taken over inverse squares, is 92 cm⁻¹.", "Optical vibrations at Γ, without the longitudinal shift, in cm⁻¹: 78, 79 (×2), 86*, 95* (×2), 113, 117, 124 (×2), 131* (×2), 171, 631*, 635, 636* (×2), 1309, 1310, 2034* (×2). Those marked * are infrared-active. The lowest one's kinetic energy is 100% N, and the highest one's 100% N. With the field that a long polar wave brings, the highest frequency in any direction is 2084 cm⁻¹."]}, "run_times": {"this_calculation": ["Our DFT code, RPBE DFPT Γ-point phonons, permittivity and Born charges with their ground state (8 atoms, 75 k-points): 35 s on 4 vCPUs (AMD EPYC)."]}}